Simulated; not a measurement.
{"material": "ZrO2 with Se on 1.56% of the anion sites, stress-free", "series": ["Fluorite oxides with 1 Se on anion sites, in a cell of 32 formula units, stress-free: the host changes", "ZrO2 with n Se on anion sites, in a cell of 32 formula units, stress-free: the number n changes"], "method": "Plane-wave PAW DFT in our DFT code, with static nuclei, in a neutral periodic cell of 32 formula units, Zr32O63Se. Structures were searched with the learned potential PET-MAD, which also proposed the steps, and relaxed on r²SCAN+rVV10's forces at the k-point (¼, ¼, ¼). Values in r²SCAN, PBEsol and LDA are each relaxed again in that functional, on its own lattice, and HSE06's are single points on the r²SCAN+rVV10 structures. Energies, gaps and charges are taken on four k-points that include Γ, after a search for lower electronic states, which also tries spin in the main method, and in the others if the gap is narrow. A gap is between the last filled and the first empty level there, a defect's included. The smooth cutoff is centred at 570 eV, or 510 eV in HSE06. The cell's edges are free and its angles held, but for the monoclinic phase's own. The polar phase's long axis is a, its polar and spacer layers alternate along b, and its polar axis is c. Space groups are those of the pure oxides. Each phase was tested for a plateau by relaxing its atoms further, towards 0.001 eV/Å, and then its cell if they moved, and any fall of over 0.5 meV per formula unit was kept. Coordinations are Hoppe's effective ones, with their weighted bond lengths. PET-MAD tried each compensating vacancy or guest anion on each site in turn, separately in each stress-free phase. The search for the tetragonal phase leans against forms in which Hf and Zr lose their eighth bond, and of two searches for a sevenfold phase, one that keeps it whole is preferred to one that half collapses. Two cells' levels are lined up by the mean electrostatic potential at their O atoms. There is no vibrational, surface or interface energy.", "known_errors": ["The checks against measurements give mean differences, for r²SCAN+rVV10 unless another method is named. Our marks were set beforehand. A value's is in brackets, and changes between compositions or stresses have to be within 50% of their size, with 80% going the right way.", "The polar phase's lattice constants, against measured ones of HfO2 with Ce, Y or Zr and of ZrO2: 0.6% off on 16 values (mark 1%). This met our marks.", "The HSE06 gap, against a film of Hf0.5Zr0.5O2: 6% too high on 1 value (mark 10%). This met our marks.", "The tetragonal phase's energy over the monoclinic's at 0 K, against the heats of that change in hot HfO2 and ZrO2: 28% too high on 2 values (mark 30%); the change is 98% off. This missed our marks.", "Whether the dopants with which one lab found a high remanent polarisation (Y, La, Sr, Ba, Nd, Sm and Er) favour polar over monoclinic HfO2, at 6.25%, more than those with a low one (Al, Ga, In, Mg, Co and Ni): 42 of 42 pairs go the right way. This met our marks. The order within either group wasn't tested.", "Which way HfO2's phases move with more Y, Sr, Ba, Mg or Ce, against experiment: 5 of 6 go the right way. This met our marks. The wrong one is Mg's.", "Other dopants weren't checked, nor the effects of vacancies or strain.", "VASP's r²SCAN+rVV10 differs by 6% on 23 energies (of 36 meV per formula unit on average).", "In undoped crystals, on 33 energies (of 47 meV per formula unit on average), the differences from the RPA are 6% for r²SCAN+rVV10, 33% for r²SCAN, 13% for PBEsol, 35% for LDA and 50% for HSE06.", "A doped cell's stress-free phases are searched twice, the second time harder. So a lower form may remain.", "Another quasi-random arrangement of the dopants changed 84 energies between phases by 24% on average, and 28 meV per formula unit at most."], "energy_over_the_polar_phase_meV_per_formula_unit": {"monoclinic (P2₁/c)": {"r²SCAN+rVV10": -41.7, "r²SCAN": -54.8, "PBEsol": -57.3, "LDA": -46.6, "HSE06": -65.3, "methods_agree_on_the_sign": "yes"}, "antipolar orthorhombic (Pbca)": {"r²SCAN+rVV10": -15.8, "r²SCAN": -12.3, "PBEsol": -13.3, "LDA": -15.3, "HSE06": -10.2, "methods_agree_on_the_sign": "yes"}, "tetragonal (P4₂/nmc)": {"r²SCAN+rVV10": 39.2, "r²SCAN": 35.9, "PBEsol": 39.0, "LDA": 34.6, "HSE06": 35.5, "methods_agree_on_the_sign": "yes"}}, "lowest_of_these": {"r²SCAN+rVV10": "monoclinic", "r²SCAN": "monoclinic", "PBEsol": "monoclinic", "LDA": "monoclinic", "HSE06": "monoclinic"}, "changes": {"from": "ZrO2, stress-free", "the monoclinic (P2₁/c) phase's energy over the polar phase's, in meV per formula unit": {"r²SCAN+rVV10": -7.5, "r²SCAN": -4.4, "PBEsol": -4.6, "LDA": -7.1, "HSE06": -2.6, "methods_agree_on_the_sign": "yes"}, "the antipolar orthorhombic (Pbca) phase's energy over the polar phase's, in meV per formula unit": {"r²SCAN+rVV10": -2.0, "r²SCAN": -2.3, "PBEsol": -2.1, "LDA": -2.1, "HSE06": -2.8, "methods_agree_on_the_sign": "too close to tell"}, "the tetragonal (P4₂/nmc) phase's energy over the polar phase's, in meV per formula unit": {"r²SCAN+rVV10": 12.4, "r²SCAN": 5.5, "PBEsol": 13.0, "LDA": 24.5, "HSE06": 3.8, "methods_agree_on_the_sign": "yes"}, "the polar phase's gap, in eV": {"r²SCAN+rVV10": -1.17, "r²SCAN": -1.17, "PBEsol": -1.11, "LDA": -1.17, "HSE06": -1.43, "methods_agree_on_the_sign": "yes"}, "the polar phase's last filled and first empty levels, in eV": {"HSE06": [1.31, -0.12]}}, "phases": {"polar orthorhombic (Pca2₁)": {"search": "PET-MAD relaxed 91 starts, of which 91 kept this phase, and r²SCAN+rVV10 refined 2.", "r²SCAN+rVV10": {"a_b_c_A": [5.293, 5.085, 5.095], "volume_per_cation_site_A3": 34.29, "by_element": {"Zr": {"coordination": 6.7, "bond_A": 2.152, "bader_charge_e": 2.68}, "O": {"coordination": 3.4, "bond_A": 2.149, "bader_charge_e": -1.34}, "Se": {"coordination": 3.5, "bond_A": 2.543, "bader_charge_e": -1.0}}, "mean_anion_shifts_from_fluorite_A": {"tetragonal_along_a": 0.365, "polar_along_c": 0.306, "antipolar_along_c": 0.302}, "rms_shift_from_the_pure_phase_A": 0.11}, "r²SCAN": {"a_b_c_A": [5.309, 5.097, 5.111]}, "PBEsol": {"a_b_c_A": [5.278, 5.075, 5.082]}, "LDA": {"a_b_c_A": [5.234, 5.04, 5.04]}, "gap_eV": {"r²SCAN+rVV10": 3.23, "r²SCAN": 3.23, "PBEsol": 2.76, "LDA": 2.73, "HSE06": 4.09}, "lowest_sites_found": [{"what": "Se", "bonded_sites": ["Zr", "Zr", "Zr"]}]}, "monoclinic (P2₁/c)": {"search": "PET-MAD relaxed 91 starts, of which 91 kept this phase, and r²SCAN+rVV10 refined 2.", "r²SCAN+rVV10": {"a_b_c_A": [5.262, 5.139, 5.271], "angles_deg": [90.0, 90.0, 98.9], "volume_per_cation_site_A3": 35.2, "by_element": {"Zr": {"coordination": 6.7, "bond_A": 2.148, "bader_charge_e": 2.67}, "O": {"coordination": 3.4, "bond_A": 2.147, "bader_charge_e": -1.34}, "Se": {"coordination": 3.8, "bond_A": 2.586, "bader_charge_e": -1.02}}}, "r²SCAN": {"a_b_c_A": [5.297, 5.163, 5.271], "angles_deg": [90.0, 90.0, 99.2]}, "PBEsol": {"a_b_c_A": [5.265, 5.136, 5.253], "angles_deg": [90.0, 90.0, 99.4]}, "LDA": {"a_b_c_A": [5.212, 5.094, 5.22], "angles_deg": [90.0, 90.0, 99.2]}, "gap_eV": {"r²SCAN+rVV10": 3.06, "r²SCAN": 3.04, "PBEsol": 2.52, "LDA": 2.49, "HSE06": 3.9}, "last_filled_and_first_empty_levels'_shifts_from_the_polar_phase_eV": {"HSE06": [0.04, -0.15]}, "lowest_sites_found": [{"what": "Se", "bonded_sites": ["Zr", "Zr", "Zr"]}]}, "antipolar orthorhombic (Pbca)": {"search": "PET-MAD relaxed 91 starts, of which 91 kept this phase, and r²SCAN+rVV10 refined 3.", "r²SCAN+rVV10": {"a_b_c_A": [5.284, 5.057, 5.098], "volume_per_cation_site_A3": 34.06, "by_element": {"Zr": {"coordination": 6.7, "bond_A": 2.155, "bader_charge_e": 2.68}, "O": {"coordination": 3.4, "bond_A": 2.151, "bader_charge_e": -1.34}, "Se": {"coordination": 3.6, "bond_A": 2.548, "bader_charge_e": -1.0}}}, "r²SCAN": {"a_b_c_A": [5.293, 5.07, 5.113]}, "PBEsol": {"a_b_c_A": [5.271, 5.046, 5.085]}, "LDA": {"a_b_c_A": [5.233, 5.01, 5.043]}, "gap_eV": {"r²SCAN+rVV10": 3.13, "r²SCAN": 3.13, "PBEsol": 2.64, "LDA": 2.6, "HSE06": 3.98}, "last_filled_and_first_empty_levels'_shifts_from_the_polar_phase_eV": {"HSE06": [-0.03, -0.14]}, "lowest_sites_found": [{"what": "Se", "bonded_sites": ["Zr", "Zr", "Zr"]}]}, "tetragonal (P4₂/nmc)": {"search": "PET-MAD relaxed 99 starts, of which 98 kept this phase, and r²SCAN+rVV10 refined 8.", "r²SCAN+rVV10": {"a_b_c_A": [5.264, 5.118, 5.119], "volume_per_cation_site_A3": 34.48, "by_element": {"Zr": {"coordination": 6.3, "bond_A": 2.143, "bader_charge_e": 2.68}, "O": {"coordination": 3.2, "bond_A": 2.144, "bader_charge_e": -1.35}, "Se": {"coordination": 3.9, "bond_A": 2.57, "bader_charge_e": -1.04}}, "rms_shift_from_the_pure_phase_A": 0.2, "share_of_Hf_and_Zr_with_eight_bonds_of_those_that_vacancies_allow": 0.78}, "r²SCAN": {"a_b_c_A": [5.296, 5.13, 5.134]}, "PBEsol": {"a_b_c_A": [5.242, 5.107, 5.107]}, "LDA": {"a_b_c_A": [5.173, 5.069, 5.07]}, "gap_eV": {"r²SCAN+rVV10": 3.63, "r²SCAN": 3.65, "PBEsol": 3.11, "LDA": 3.01, "HSE06": 4.52}, "last_filled_and_first_empty_levels'_shifts_from_the_polar_phase_eV": {"HSE06": [-0.24, 0.18]}, "lowest_sites_found": [{"what": "Se", "bonded_sites": ["Zr", "Zr", "Zr", "Zr"]}]}, "non-polar orthorhombic (Pbcn)": {"search": "PET-MAD relaxed 91 starts, of which 90 kept this phase, and r²SCAN+rVV10 refined 2.", "not_found": "In r²SCAN+rVV10 it relaxed to a structure nearer to the tetragonal phase. It ended 0.20 Å rms from the pure tetragonal phase, with 1 atom over 0.7 Å from its sites, and 13% of the way to the polar phase. That end lies at +39.2 meV per formula unit from the polar phase."}}, "r²SCAN+rVV10_structure_of_the_polar_phase": {"cell_A": [[10.586, 0.0, 0.0], [0.0, 10.171, 0.0], [0.0, 0.0, 10.19]], "fractional_positions": {"Zr": "0.0133 0.0122 0.9974; 0.0178 0.0091 0.4920; 0.9809 0.2455 0.2422; 0.9874 0.2306 0.7312; 0.0280 0.5479 0.0100; 0.0170 0.5056 0.5007; 0.9849 0.7473 0.2586; 0.9849 0.7436 0.7476; 0.2334 0.0102 0.2464; 0.2366 0.0060 0.7495; 0.2642 0.2454 0.9976; 0.2661 0.2410 0.4980; 0.2362 0.5080 0.2546; 0.2367 0.5072 0.7517; 0.2734 0.7466 0.9985; 0.2649 0.7410 0.5022; 0.5096 0.0050 0.0027; 0.5152 0.0069 0.5008; 0.4816 0.2412 0.2515; 0.4837 0.2405 0.7498; 0.5166 0.5080 0.0009; 0.5163 0.5063 0.5024; 0.4851 0.7397 0.2523; 0.4876 0.7365 0.7487; 0.7337 0.0049 0.2525; 0.7326 0.0050 0.7483; 0.7440 0.2278 0.0038; 0.7654 0.2392 0.4961; 0.7348 0.5063 0.2538; 0.7385 0.5041 0.7529; 0.7650 0.7431 0.0027; 0.7646 0.7383 0.5025", "O": "0.1336 0.1437 0.1214; 0.1166 0.1473 0.3695; 0.1355 0.1386 0.6173; 0.1193 0.1376 0.8636; 0.0651 0.4251 0.2021; 0.1889 0.4125 0.4377; 0.0699 0.4046 0.6808; 0.1969 0.4264 0.9388; 0.1415 0.6572 0.1329; 0.1160 0.6450 0.3803; 0.1343 0.6409 0.6279; 0.1256 0.6580 0.8737; 0.0629 0.9143 0.1839; 0.1833 0.9082 0.4269; 0.0673 0.9091 0.6781; 0.1860 0.9132 0.9349; 0.3807 0.1085 0.1243; 0.3653 0.1051 0.3749; 0.3842 0.1048 0.6253; 0.3645 0.1063 0.8756; 0.3138 0.3391 0.1829; 0.4345 0.3388 0.4321; 0.3169 0.3376 0.6835; 0.4363 0.3372 0.9331; 0.3865 0.6073 0.1263; 0.3662 0.6070 0.3780; 0.3852 0.6037 0.6261; 0.3725 0.6063 0.8748; 0.3213 0.8449 0.1775; 0.4331 0.8395 0.4316; 0.3172 0.8360 0.6823; 0.4363 0.8395 0.9266; 0.6242 0.1378 0.1311; 0.6153 0.1421 0.3773; 0.6342 0.1435 0.6268; 0.6098 0.1367 0.8764; 0.5644 0.4080 0.1815; 0.6833 0.4098 0.4350; 0.5677 0.4088 0.6835; 0.6836 0.4041 0.9310; 0.6361 0.6401 0.1267; 0.6155 0.6419 0.3777; 0.6362 0.6397 0.6277; 0.6199 0.6416 0.8770; 0.5665 0.9053 0.1803; 0.6839 0.9077 0.4339; 0.5656 0.9068 0.6796; 0.6831 0.9091 0.9333; 0.8731 0.0953 0.1241; 0.8681 0.1050 0.3716; 0.8816 0.0980 0.6176; 0.8613 0.1012 0.8694; 0.8041 0.3305 0.1980; 0.9359 0.3357 0.4351; 0.8187 0.3364 0.6799; 0.8866 0.6115 0.1314; 0.8652 0.6046 0.3793; 0.8859 0.6036 0.6279; 0.8705 0.6079 0.8787; 0.8138 0.8364 0.1873; 0.9324 0.8387 0.4357; 0.8154 0.8362 0.6841; 0.9364 0.8389 0.9350", "Se": "0.9583 0.3238 0.9655"}}, "run_times": ["one phase's search with PET-MAD, and its r²SCAN+rVV10 relaxations in our DFT code, 10 runs (96 atoms): 328 to 1,735 s each on 8 vCPUs (AMD EPYC 9755, Intel Xeon).", "tighter r²SCAN+rVV10 relaxations of the phases in our DFT code, 4 runs (96 atoms): 57 to 92 s each on 8 vCPUs (AMD EPYC 9755).", "r²SCAN+rVV10 single points in our DFT code, with a search for lower electronic states and Bader charges (96 atoms): 2,011 s on 8 vCPUs (AMD EPYC 9755).", "the phases, bands and saddle relaxed again in r²SCAN, in our DFT code, with steps from PET-MAD (96 atoms): 2,363 s on 8 vCPUs (AMD EPYC 9755).", "tighter r²SCAN relaxations of the phases in our DFT code (96 atoms): 284 s on 8 vCPUs (AMD EPYC 9755).", "r²SCAN single points in our DFT code, with a search for lower electronic states (96 atoms): 769 s on 8 vCPUs (AMD EPYC 9755).", "the phases, bands and saddle relaxed again in PBEsol, in our DFT code, with steps from PET-MAD (96 atoms): 1,570 s on 8 vCPUs (AMD EPYC 9755).", "tighter PBEsol relaxations of the phases in our DFT code (96 atoms): 279 s on 8 vCPUs (AMD EPYC 9755).", "PBEsol single points in our DFT code, with a search for lower electronic states (96 atoms): 189 s on 8 vCPUs (AMD EPYC 9755).", "the phases, bands and saddle relaxed again in LDA, in our DFT code, with steps from PET-MAD (96 atoms): 1,986 s on 8 vCPUs (AMD EPYC 9755).", "tighter LDA relaxations of the phases in our DFT code (96 atoms): 149 s on 8 vCPUs (AMD EPYC 9755).", "LDA single points in our DFT code, with a search for lower electronic states (96 atoms): 164 s on 8 vCPUs (AMD EPYC 9755).", "HSE06 single points in our DFT code, with a search for lower electronic states (96 atoms): 62 s on one H100."]}